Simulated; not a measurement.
{"formula": "Mg2B24C", "space_group": "P-4n2", "property": "quasiparticle band gap", "method": {"name": "G₀W₀ from r²SCAN, without phonons or spin–orbit coupling", "program": "dft", "known_error": "In our tests on 44 semiconductors without heavy atoms, none an oxide, G₀W₀ from r²SCAN missed the measured band gap by 0.15 eV on average, and was more often too wide."}, "notes": ["The DFT code gives the quasiparticle levels, and our own scripts extrapolate them in plane waves and k-points and interpolate them onto a denser mesh of k-points."], "caution": "Some of these results are doubtful; see the notes after them.", "structure": {"cell": {"a": 8.947, "c": 5.077}, "sites": [["Mg", "2a", 0, 0, 0], ["Mg", "2c", 0, 0.5, 0.25], ["B", "8i", 0.0778, 0.2407, 0.9153], ["B", "8i", 0.0797, 0.3252, 0.5985], ["B", "8i", 0.0926, 0.7692, 0.0874], ["B", "8i", 0.0985, 0.6938, 0.4164], ["B", "8i", 0.116, 0.1283, 0.6245], ["B", "8i", 0.2354, 0.2514, 0.4149], ["C", "2b", 0, 0, 0.5]], "relaxed_in": "r²SCAN", "starting_structure": "a calculated one from the Materials Project"}, "values": {"band_gap_eV": 3.59, "gap_type": "direct, or nearly so", "valence_top_at": "A", "conduction_bottom_at": "A", "least_direct_gap_eV": 3.59, "numerical_error_eV": 0.06, "quasiparticle_weight_at_valence_top": 0.8, "quasiparticle_weight_at_conduction_bottom": 0.81, "gap_between_the_same_states_in_r²SCAN_eV": 2.83, "gap_between_the_same_states_with_bare_exchange_eV": 8.6}, "ground_state": {"method": "r²SCAN", "program": "dft", "energy_above_hull_meV_per_atom": 0, "band_gap_eV": 2.74, "magnetic_order": "none"}, "notes_on_the_results": {"notes": ["Other k-points, in another valley or along a flat band, lie so near an edge in energy that whether the gap is direct is too close to tell. Taken at face value, the valence band is 0.02 eV lower at Γ than at A.", "In r²SCAN the valence-band top is at Γ, where G₀W₀'s band is too near its own top to tell which is higher.", "In r²SCAN, G₀W₀'s two edge states lie 0.09 eV farther apart than r²SCAN's own band edges.", "On 16 k-points, with the screening and the empty bands cut off at 100 eV, G₀W₀'s gap is an unconverged 3.46 eV. Extrapolating the mesh, from 8 and 16 points, changes that by 0.00 eV. Extrapolating the basis, by runs with harder PAW files and cutoffs of up to 260 eV on a coarser mesh, and by a remainder that is fitted to higher cutoffs in small cells, changes it by +0.13 eV. The numerical error is about ±0.06 eV, mostly from the basis."]}, "run_times": {"this_property": ["G₀W₀@r²SCAN quasiparticle energies with their ground state, 3 runs (54 atoms): from 39 s (2 k-points, 1,019 bands, 100 eV screening cutoff) to 2.5 min (8 k-points, 1,019 bands, 100 eV screening cutoff) on 4 vCPUs (AMD EPYC), summing to 4.2 min.", "G₀W₀@r²SCAN quasiparticle energies with their ground state, 2 runs (54 atoms): 29 s (2 k-points, 2,052 bands, 165 eV screening cutoff) and 62 s (16 k-points, 1,019 bands, 100 eV screening cutoff) on 16 vCPUs (AMD EPYC).", "G₀W₀@r²SCAN quasiparticle energies with their ground state (54 atoms, 2 k-points, 3,965 bands, 260 eV screening cutoff): 49 s on 60 vCPUs (Intel Xeon).", "Together these used 90 vCPU-minutes."]}}